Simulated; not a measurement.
{"material": "amorphous Ge₂₉Sb₂₀Te₅₁", "nominal_atomic_percent": {"Ge": 29.0, "Sb": 20.0, "Te": 51.0}, "how_its_cells_were_made": "A learned potential (a NEP) cooled 6 melts of about 100 atoms (starting temperature 1200 K) at 0.7 to 6.3 K/ps, under 0.3 GPa, and another, PET-MAD, annealed them. VASP, in r²SCAN+rVV10 without spin, then relaxed each glass's atoms and volume at 0 K. The melts were cooled under a load, which was chosen to bring six trial glasses near their measured densities. So fast a quench leaves more disorder than a real glass has, and the composition may really crystallise or unmix.", "remarks": ["Some of these results are doubtful; see the notes after them."], "cells": 5, "density": {"method": "The volume that VASP's r²SCAN+rVV10 gave after the learned potential's quench.", "known_error": "It was about 4% under the measured density in 32 chalcogenide glasses and films.", "g_per_cm3": 5.66}, "thermal_conductivity": {"method": "Calculated by the harmonic theory of Allen and Feldman, in r²SCAN+rVV10 without spin, by our plane-wave PAW DFT code. That relaxed each cell's atoms again at its volume, to 0.003 eV/Å, and found its force constants by perturbation theory, at 300 eV and Γ. They were interpolated to 4×4×4 wavevectors, with the long-ranged forces of the Born charges. Those forces are left out in cells 1, 4 and 5, and the levels there are smeared by 0.05 eV. A mode's diffusivity sums its couplings to the others by the heat flux, and we gave that sum's delta function a Gaussian's standard deviation of 0.29 to 0.3 meV, which is four spacings of the lower half of the modes. The modes have Bose–Einstein statistics, and the structure is frozen at every temperature. Anharmonicity, the long free paths of sound waves, any electrons' heat and a film's interfaces are left out.", "known_error": "It usually reads low, and it failed its check on changes. For about 35 chalcogenide glasses and films at room temperature, it gave a median of about 0.75 of the measured value, and 0.6 to 1.15 for eight in ten. Most bulk selenides read about 0.7, as did Ge₂Sb₂Te₅, the best-measured film, while one laboratory's films and two Te-rich glasses mostly read high. It followed the changes among bulk Ge–Ga–Se glasses, but among like tellurides it did worse than assuming none. Other temperatures are unchecked, and many such glasses soften or crystallise below 600 K.", "numerical_tests": "In tests on about ten chalcogenide cells, another k-point moved the value at 300 K by up to 4%, and the recommended 500 eV by about 1% at most. Leaving out the Born charges' forces lowered it by 2 to 6%. VASP's force constants, with our own sum, gave 7% more in one cell. Twice the atoms moved GeSe₂'s by −1 ± 3%.", "cautions": ["Some of these results are doubtful; see the notes after them."], "at_300_k_w_per_m_k": 0.155, "its_standard_error_over_the_cells": 0.005, "by_cell_at_300_k_w_per_m_k": {"1": 0.155, "2": 0.141, "3": 0.159, "4": 0.151, "5": 0.169}, "thermal_diffusivity_at_300_k_mm2_per_s": 0.125, "by_temperature_w_per_m_k": {"100 K": 0.145, "150 K": 0.151, "200 K": 0.153, "250 K": 0.154, "300 K": 0.155, "400 K": 0.155, "500 K": 0.156, "600 K": 0.156}, "notes_on_the_results": {"cautions": ["In cells 2 and 4, some interpolated modes away from Γ are imaginary, and are left out.", "Cell 5: Its response to a field was very uneven, or off by over 10% by the program's estimate, so it was run again without the field."]}}, "minimum_thermal_conductivity": {"method": "Cahill and Pohl's formula, for comparison, with the speeds of sound from Voigt's averages of VASP's r²SCAN+rVV10 elastic constants. For those a learned potential proposed how the ions follow a strain.", "known_error": "It reads high. For about 35 chalcogenides, the value at 300 K was a median 1.3 times the measured one, and 1.1 to 2.1 for eight in ten. Such cells' Young's moduli average about 14% under the measured ones, so the speeds are probably a little low.", "longitudinal_and_transverse_speeds_km_per_s": [2.41, 1.3], "at_300_k_w_per_m_k": 0.27, "at_high_temperature_w_per_m_k": 0.27}, "thermodynamics": {"method": "Our harmonic sums over the same r²SCAN+rVV10 modes of our DFT code, at constant volume.", "known_error": "They weren't checked against measurements. They leave out anharmonicity, expansion, the glass transition and the configurational entropy.", "heat_capacity_j_per_g_k": {"100 K": 0.182, "150 K": 0.203, "200 K": 0.212, "250 K": 0.217, "300 K": 0.219, "400 K": 0.222, "500 K": 0.223, "600 K": 0.224}, "vibrational_entropy_at_300_k_j_per_k_and_mole_of_atoms": 47.2, "zero_point_energy_mev_per_atom": 19.5}, "vibrations": {"method": "Our sums over the same harmonic r²SCAN+rVV10 modes and Allen–Feldman diffusivities of our DFT code, with the cells pooled. A participation ratio is 1 where all atoms share a mode's energy equally.", "known_error": "They weren't checked against measurements. In four cells of various glasses, VASP's wavenumbers agreed within about 5 cm⁻¹ (root mean square). So small a cell describes the lowest band poorly, and overstates a localised mode's participation ratio.", "columns": ["per cent of the modes", "their mean diffusivity in mm²/s", "per cent of the conductivity at 300 K", "their mean participation ratio at Γ", "per cent of the infrared intensity at Γ, by the Born charges of cells 2 and 3"], "by_wavenumber_per_cm": {"0 to 20": [2.7, 0.546, 11.9, 0.37, 0.6], "20 to 40": [10.8, 0.284, 25.2, 0.48, 4.4], "40 to 60": [15.5, 0.204, 25.9, 0.5, 7.0], "60 to 80": [15.4, 0.143, 18.0, 0.46, 9.5], "80 to 100": [9.6, 0.084, 6.6, 0.34, 9.9], "100 to 120": [6.5, 0.056, 3.0, 0.21, 19.9], "120 to 140": [7.9, 0.053, 3.3, 0.22, 14.4], "140 to 160": [10.4, 0.041, 3.3, 0.21, 13.3], "160 to 180": [8.3, 0.029, 1.9, 0.16, 8.2], "180 to 200": [4.5, 0.013, 0.4, 0.07, 6.2], "200 to 220": [4.6, 0.009, 0.3, 0.06, 3.5], "220 to 240": [2.7, 0.004, 0.1, 0.03, 2.7], "240 to 260": [0.9, 0.002, 0.0, 0.04, 0.4], "260 to 280": [0.3, 0.0, 0.0, 0.03, 0.1]}}, "notes_on_the_results": {"remarks": ["2 of the 6 melts showed Bragg peaks at first, and ended amorphous only when cooled again, faster.", "1 of the 6 melts ended with crystallites or stacked layers, and is left out."]}, "run_times": ["r²SCAN+rVV10 relaxation, perturbation theory and Allen–Feldman sums in our DFT code, 3 runs (100 atoms): 1,083 to 2,932 s each on 16 vCPUs (AMD EPYC).", "r²SCAN+rVV10 relaxation, perturbation theory with a field and Allen–Feldman sums in our DFT code, 3 runs (100 atoms): 1,208 to 3,137 s each on 16 vCPUs (AMD EPYC)."]}